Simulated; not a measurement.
{"formula": "Sr6Sn2NSe", "space_group": "Fm-3m", "property": "relaxed structure and formation energy", "method": {"name": "r²SCAN+rVV10", "program": "dft", "known_error": "On compounds with a large volume per atom in our tests, it missed measured formation enthalpies by 0.06 eV per atom and volumes by 1.7% on average. Its competing phases and elements may have used any of our builds. Put on one zero, their energies agreed within 0.13 meV per atom in nine of ten, but about one magnetic run in fifty ended in another state."}, "notes": ["A learned potential took the relaxation's first steps, and DFT finished it. No distortion of lower symmetry was looked for, except any that an order of spins or orbitals brings, so the crystal may be unstable against one.", "The values with spin–orbit coupling rest on a further run, with no atom moved. All the others leave it out.", "The hull is built from a list of measured and predicted phases of these elements, in the same method. Most of those were relaxed by a learned potential and then loosely by DFT, which in a few left the potential's cell as it was.", "The states at the Fermi level are averaged over about 0.1 eV.", "Our list of phases has no other structure of this formula, so none was compared."], "values": {"formation_energy_eV_per_atom": -1.049, "energy_above_hull_meV_per_atom": 91, "cohesive_energy_eV_per_atom": 3.66, "band_gap_eV": 0.0, "states_at_fermi_level_per_eV_per_atom": 0.62, "unenhanced_sommerfeld_coefficient_mJ_per_K2_per_mol_of_atoms": 1.45, "density_g_per_cm3": 4.34, "volume_Å3_per_atom": 32.74, "magnetic_order": "none", "formation_energy_with_spin_orbit_eV_per_atom": -1.051, "band_gap_with_spin_orbit_eV": 0.0, "dimensions_of_bonding": 3, "is_polar": false, "nearest_neighbours_Å": {"Sr–N": 2.55, "Sr–Se": 2.92, "Sr–Sn": 3.87}, "neighbours": {"Sr": "1 N at 2.55 Å, 1 Se at 2.92 Å (N–Sr–Se 180°), 4 Sr at 3.60 Å and 4 Sn at 3.87 Å", "Sn": "12 Sr at 3.87 Å [cuboctahedron]", "N": "6 Sr at 2.55 Å [NSr₆ octahedron]", "Se": "6 Sr at 2.92 Å [SeSr₆ octahedron]"}, "lowest_mixture_of_other_formulas": [{"formula": "Sr9Sn3N2", "space_group": "P-3m1", "share_of_atoms": 0.7, "formation_energy_eV_per_atom": -0.829, "structure_is_from": "Alexandria"}, {"formula": "SrSe", "space_group": "Fm-3m", "share_of_atoms": 0.2, "formation_energy_eV_per_atom": -2.388, "structure_is_from": "the Materials Project"}, {"formula": "SrSn", "space_group": "Cmcm", "share_of_atoms": 0.1, "formation_energy_eV_per_atom": -0.819, "structure_is_from": "the Materials Project"}], "energy_above_that_mixture_meV_per_atom": 91}, "structure": {"cell": {"a": 10.941}, "sites": [["Sr", "24e", 0.2328, 0, 0], ["Sn", "8c", 0.25, 0.25, 0.25], ["N", "4a", 0, 0, 0], ["Se", "4b", 0.5, 0.5, 0.5]], "relaxed_in": "r²SCAN+rVV10", "before_relaxation": {"source": "a calculated one from the Alexandria database", "space_group": "Fm-3m", "cell": {"a": 11.056}, "sites": [["Sr", "24e", 0.2328, 0, 0], ["Sn", "8c", 0.25, 0.25, 0.25], ["N", "4a", 0, 0, 0], ["Se", "4b", 0.5, 0.5, 0.5]]}}, "notes_on_the_results": {"notes": ["The formation energy is relative to fcc Sr (ferromagnetic in r²SCAN+rVV10, unlike the real metal; the moments lower that metal by about 8 meV per Sr atom), grey Sn, N₂ molecules and trigonal Se.", "No lower state came from starting with parallel or opposed spins."]}, "run_times": {"relaxation_and_ground_state": ["The learned potential PET-MAD, first guess at the structure, which DFT may not use (10 atoms): 11 s on 4 vCPUs (AMD EPYC).", "r²SCAN+rVV10 single point, 6 runs (10 atoms): from 7 s (5×5×5 k-mesh, light settings) to 39 s (5×5×5 k-mesh, spin-polarised, light settings) on 4 vCPUs (Intel Xeon), summing to 95 s.", "r²SCAN+rVV10 single point (20 atoms, 64 k-points, spin-polarised, light settings): 18 s on 16 vCPUs (Intel Xeon).", "r²SCAN+rVV10 relaxation, 2 runs (10 atoms): 9 s (7×7×7 k-mesh, 2 steps) and 10 s (5×5×5 k-mesh, 5 steps) on 16 vCPUs (Intel Xeon).", "r²SCAN+rVV10 single point with band energies (10 atoms, 5×5×5 k-mesh, bands at 47 k-points): 12 s on 16 vCPUs (Intel Xeon).", "r²SCAN+rVV10 single point with density of states (10 atoms, 4×4×4 k-mesh, 8×8×8 k-mesh for the density of states): 26 s on 4 vCPUs (Intel Xeon).", "r²SCAN+rVV10+SOC single point with density of states (10 atoms, 4×4×4 k-mesh, 8×8×8 k-mesh for the density of states): 24 s on 16 vCPUs (Intel Xeon).", "Together these used 28 vCPU-minutes."]}}